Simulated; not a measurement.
{"formula": "InRhCl6", "space_group": "C2", "property": "electric field gradients and quadrupole couplings", "method": {"name": "r²SCAN+rVV10", "program": "dft", "known_error": "In our tests on 74 crystals, 83 quadrupole couplings of various elements lay typically 10% from the measured ones, and within 25% four times in five, though small ones can be far off."}, "notes": ["The gradients are for atoms at rest. Vzz is the tensor's principal value of largest size. A coupling is the size of eQVzz/h, for the isotope's tabulated quadrupole moment Q (Stone, IAEA, INDC(NDS)-0833, 2021). A site's number counts its element's sites in the structure's order.", "Spin–orbit coupling is left out, which can move the gradients at and beside In. In our tests it moved some heavy elements' by next to nothing, and Bi's in Bi₂Se₃ by over half.", "The remaining notes are on the crystal's structure and ground state.", "In our tests on compounds of Rh, Ir, Pd, Pt or Au with oxygen or a halogen, the gap in r²SCAN+rVV10 was typically 30 to 50% narrower than HSE06's, which may itself be too wide."], "values": {"sites": {"In": {"Vzz_1e21_V_per_m2": 3.28, "asymmetry": 0.23, "isotope": "115In", "quadrupole_coupling_size_MHz": 61.3, "highest_NQR_line_MHz": 10.2}, "Rh": {"Vzz_1e21_V_per_m2": -0.53, "asymmetry": 0.51}, "Cl1": {"Vzz_1e21_V_per_m2": -17.3, "asymmetry": 0.75, "Vzz_axis": "at 89° to its shortest bond (to Rh)", "isotope": "35Cl", "quadrupole_coupling_size_MHz": 34.2, "highest_NQR_line_MHz": 18.6}, "Cl2": {"Vzz_1e21_V_per_m2": -17.5, "asymmetry": 0.76, "Vzz_axis": "at 90° to its shortest bond (to Rh)", "isotope": "35Cl", "quadrupole_coupling_size_MHz": 34.5, "highest_NQR_line_MHz": 18.9}, "Cl3": {"Vzz_1e21_V_per_m2": -17.2, "asymmetry": 0.78, "Vzz_axis": "at 89° to its shortest bond (to Rh)", "isotope": "35Cl", "quadrupole_coupling_size_MHz": 33.9, "highest_NQR_line_MHz": 18.6}}}, "structure": {"cell": {"a": 6.221, "b": 10.74, "c": 6.108, "beta": 109.3}, "sites": [["In", "2a", 0, 0, 0], ["Rh", "2a", 0, 0.3333, 0], ["Cl", "4c", 0.2245, 0.178, 0.239], ["Cl", "4c", 0.232, 0.3358, 0.7659], ["Cl", "4c", 0.2342, 0.4859, 0.2371]], "relaxed_in": "r²SCAN+rVV10", "starting_structure": "a calculated one from the Open Quantum Materials Database"}, "ground_state": {"method": "r²SCAN+rVV10", "program": "dft", "energy_above_hull_meV_per_atom": 0, "magnetic_order": "none"}, "notes_on_the_results": {"notes": ["By Löwdin's projections, Cl1's p orbital along the axis of Vzz holds 1.96 electrons, and the two across it 1.68 each on average; Cl2's p orbital along the axis of Vzz holds 1.96 electrons, and the two across it 1.68 each on average; Cl3's p orbital along the axis of Vzz holds 1.96 electrons, and the two across it 1.69 each on average. These counts move charge from anions to cations, so they compare only between sites with like neighbours, and to about 0.03 electron. In our tests such counts followed large changes of a gradient, but not always those of about 10%."]}, "run_times": {"this_property": ["r²SCAN+rVV10 single point with electric field gradients (8 atoms, 6×6×6 k-mesh): 14 s on 4 vCPUs (AMD EPYC).", "r²SCAN+rVV10 single point (8 atoms, 6×6×6 k-mesh): 18 s on 4 vCPUs (AMD EPYC).", "Together these used 2.1 vCPU-minutes."]}}